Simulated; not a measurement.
{"formula": "MnFeP", "space_group": "Pnma", "property": "magnetocrystalline anisotropy and orbital moments", "method": {"name": "r²SCAN with spin–orbit coupling, in the projected form, by second variation, summed by tetrahedra, without the spins' canting", "program": "dft", "known_error": "On 20 ferromagnetic metals in our tests, given their measured structures and orders, it had the measured easy direction for 16 and the anisotropy constant within a factor of two for 10, but another order can reverse its sign. r²SCAN has no unique form for spins that can tilt. On 60 random magnets with small cells, in the DFT code but with smearing, older PAW data and coarser k-meshes, the spin–orbit part in its multicollinear form, which we trust less, differed from the projected form's by a median of 21%, and had the other sign for 6."}, "notes": ["These values belong to the calculated collinear order, which may well not be the real one, and another order would have others.", "The anisotropy field is 2K/M, the magnetic hardness is √(K/μ₀M²), and the bound on the energy product is for a coercivity as large as that field.", "The anisotropy is for 0 K, and includes the dipolar energy. We haven't tested the orbital moments against measurements.", "The remaining notes are on the crystal's structure and ground state.", "A real form can lie above another if it is made at high pressure or temperature. DFT can also misrank two forms, as r²SCAN puts rutile above anatase, and hcp Co above bcc.", "r²SCAN puts the magnetic metals Cr, Fe and Co too low in energy beside many of their compounds, so one that has been made can seem unstable, most of all where that element is among its competing phases.", "r²SCAN can give a metal moments that are too large, or that the real one lacks, and can choose the wrong order.", "r²SCAN's large moments on Mn made several metals' volumes over 5% too large in our tests."], "caution": "Some of these results are doubtful; see the notes after them.", "values": {"anisotropy_constant_MJ_per_m3": 0.13, "anisotropy_energy_meV_per_magnetic_atom": 0.014, "easy_axis": "c", "hard_axis": "b", "direction_is_clear_of_the_k_point_error": true, "anisotropy_field_T": 0.25, "magnetic_hardness_parameter": 0.31, "bound_on_the_energy_product_kJ_per_m3": 217, "spin_magnetisation_T": 1.34, "orbital_moments_μB": {"spins along c": {"Mn": 0.015, "Fe": 0.023}, "spins along a": {"Mn": 0.02, "Fe": 0.018}}}, "structure": {"cell": {"a": 5.876, "b": 3.57, "c": 6.624}, "sites": [["Mn", "4c", 0.0188, 0.25, 0.1768], ["Fe", "4c", 0.1553, 0.25, 0.5626], ["P", "4c", 0.2819, 0.25, 0.8754]], "relaxed_in": "r²SCAN", "starting_structure": "a calculated one from the Materials Project"}, "ground_state": {"method": "r²SCAN", "program": "dft", "energy_above_hull_meV_per_atom": 36, "magnetic_order": "ferromagnetic"}, "notes_on_the_results": {"notes": ["Spin–orbit coupling is added to the collinear state by second variation. In r²SCAN the spin moments within atomic spheres are Mn 3.33, Fe 0.77, P −0.07 μB. The magnetic atoms are taken to be those of Mn and Fe.", "The easiest direction is c. Spins along a cost 0.0145 meV per magnetic atom more, and along b, the hardest, 0.0229. The barrier between the first two is K = 0.133 MJ/m³, to within about 0.007 from the k-points and how they are summed.", "In meV per magnetic atom, the energy along a less that along c is made of +0.0116 from spin–orbit coupling in second variation with smearing, +0.0006 from removing the smearing and +0.0023 from the dipolar fields between the atoms (without a sample's shape). Half the change in each element's spin–orbit energy is Mn −0.0227, Fe +0.0364, P −0.0015. That splits what two elements cause together equally between them, and would add up to the first part if second order were exact.", "Orbital moments are means over a site's atoms, projected on orthogonalised (Löwdin) atomic orbitals, in second variation, and positive where parallel to the atom's spin.", "The elements' parts nearly cancel, so second variation may be far off a self-consistent result.", "The dipolar part is summed over the spin density of the run without spin–orbit coupling. It leaves out each atom's field on itself, taking an atom to be all the points that lie nearest to it. With touching spheres as the atoms, it would be +0.0022 meV per magnetic atom, in place of +0.0023.", "In its projected form, r²SCAN sees the spin density only along the direction that is being tested, so a tilt of the spins away from that direction has no exchange field. Symmetry lets the spins cant when they lie along some of these directions. The projected form leaves out the energy of that canting, which can exceed the whole anisotropy, and reverse its sign.", "The finest k-mesh has 3,024 points. The directions' energies are summed on it by tetrahedra, which have no smearing but converge more slowly with the k-mesh. The density, the spin and orbital moments and the elements' shares have a Gaussian smearing of 0.1 eV. The PAW data and the cutoff, of 561 eV, are the defaults of the DFT code.", "The remaining notes are on the crystal's structure and ground state.", "The crystal lies 36 meV per atom above another structure of this formula, one built by analogy with a form of MnNiP, in space group P-62m."]}, "run_times": {"this_property": ["r²SCAN single point (12 atoms, 378 k-points, spin-polarised): 28 s on 8 vCPUs (Intel Xeon).", "NumPy and SciPy, dipolar sum over the spin density: 5 s on 8 vCPUs (Intel Xeon).", "r²SCAN single point with force-theorem magnetic anisotropy, continued from the converged state (12 atoms, 378 k-points, 3,024-point k-mesh for the non-self-consistent bands, spin-polarised): 4.4 min on 8 vCPUs (Intel Xeon).", "Together these used 40 vCPU-minutes."]}}